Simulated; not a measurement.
{"formula": "BaMgBe2(BO3)2F2", "space_group": "P-3c1", "property": "effective masses", "method": {"name": "r²SCAN without spin–orbit coupling or phonons, as the bare bands' conductivity masses, averaged over each edge's carriers at 300 K", "program": "The DFT code and BoltzTraP2 26.3.1", "known_error": "We have no test on bands as narrow as its holes', whose masses depend strongly on the functional, and whose real carriers often hop as small polarons, while in our tests the electrons' masses of 12 semiconductors were 8% off HSE06's."}, "notes": ["A carrier's mass is the harmonic mean over directions.", "The distance to the next band is the least at one k-point, among the states within 0.1 eV of the edge.", "The remaining notes are on the crystal's structure and ground state.", "The gap in r²SCAN is typically 20 to 30% too narrow, by our tests."], "values": {"electron_mass_mₑ": 0.55, "electron_masses_by_direction_mₑ": {"in the ab plane": 0.56, "along c": 0.52}, "electron_density_of_states_mass_mₑ": 0.54, "effective_density_of_conduction_states_at_300_K_per_cm3": 9.8e+18, "conduction_bottom_at": "Γ", "distance_to_the_next_conduction_band_eV": 0.36, "hole_mass_mₑ": 3.5, "hole_masses_by_direction_mₑ": {"in the ab plane": 2.7, "along c": 8.5}, "hole_density_of_states_mass_mₑ": 4.5, "effective_density_of_valence_states_at_300_K_per_cm3": 2.4e+20, "valence_top_at": "Γ", "distance_to_the_next_valence_band_eV": 0.0}, "structure": {"cell": {"a": 4.589, "c": 15.375}, "sites": [["Ba", "2a", 0, 0, 0.25], ["Mg", "2b", 0, 0, 0], ["Be", "4d", "1/3", "2/3", 0.1118], ["B", "4d", "1/3", "2/3", 0.4144], ["O", "12g", 0.0265, 0.3733, 0.4147], ["F", "4d", "1/3", "2/3", 0.217]], "relaxed_in": "r²SCAN", "starting_structure": "a calculated one from the Open Quantum Materials Database"}, "ground_state": {"method": "r²SCAN", "program": "dft", "energy_above_hull_meV_per_atom": 0, "magnetic_order": "none"}, "notes_on_the_results": {"notes": ["Two bands meet at the valence top, to within 5 meV."]}, "run_times": {"this_property": ["r²SCAN single point with band energies, 6 runs (28 atoms, 36 k-points): from 5 s (bands at 27 k-points) to 35 s (bands at 320 k-points) on 16 vCPUs (AMD EPYC), summing to 96 s.", "BoltzTraP2, band interpolation and Boltzmann transport (28 atoms, 10 bands, 260 irreducible k-points): 15 s on 4 vCPUs (AMD EPYC).", "Together these used 27 vCPU-minutes."]}}